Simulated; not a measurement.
{"formula": "Co3N", "space_group": "P6_322", "property": "surface energy and work function", "of": {"face": "(1 0 -1 0)", "terminations": ["Co2N, with 2 Co at 1.32 Å beneath it as cut", "Co2N, with 2 Co at 1.26 Å beneath it as cut"]}, "method": {"name": "r²SCAN on a slab", "program": "dft", "known_error": "In our r²SCAN tests on four faces of Fe and Ni, work functions were 0.25 to 1.0 eV too low, and Fe's mean surface energy matched measurement; other magnets' are untested."}, "notes": ["The slab was started in the crystal's magnetic order, and no other was tried at the face.", "The surface stress is rough: in our test on one face of a metal, it went from 0.8 to 1.9 N/m with the mesh and the thickness.", "The moments are sizes, for each element's outermost atoms, however deep those lie. Each is within a sphere whose radius is about 0.4 of its atom's shortest bond, so a change in that bond at the face changes the value by that alone.", "The cut breaks 60.9 Co–Co (2.62 to 2.73 Å) and 20.3 Co–N (1.87 to 1.88 Å) bonds per nm², for the two new faces together.", "The slab's two sides differ, so its energy and stress are their means, and any pair of numbers is in the order of the terminations.", "The slab is bare and stoichiometric. A learned potential (PET-OMat) chose its cut and starting positions, from which r²SCAN relaxed it, with its middle held. A reconstruction may have been missed, and no other thickness was tried.", "The remaining notes are on the crystal's structure and ground state.", "r²SCAN can give a metal moments that are too large, or that the real one lacks, and can choose the wrong order.", "r²SCAN puts the magnetic metals Cr, Fe and Co too low in energy beside many of their compounds, so this crystal's energy above the hull may be too high."], "caution": "The crystal's structure or ground state is in some doubt; see the notes after the results.", "values": {"mean_surface_energy_J_per_m2": 1.81, "work_function_eV": [4.42, 4.49], "mean_tensile_surface_stress_averaged_over_directions_N_per_m": 2.0, "outer_atoms_move_out_from_slab_middle_A": [{"N": 0.0, "Co": -0.2}, {"Co": -0.17, "N": 0.04}], "moment_within_spheres_of_topmost_atoms_μB": [{"Co": 1.8}, {"Co": 1.91}], "their_moment_within_spheres_in_the_crystal_μB": [{"Co": 1.35}, {"Co": 1.35}]}, "structure": {"cell": {"a": 4.538, "c": 4.339}, "sites": [["Co", "6g", 0.3263, 0, 0], ["N", "2c", "1/3", "2/3", 0.25]], "relaxed_in": "r²SCAN", "starting_structure": "a calculated one from the Materials Cloud three-dimensional crystals database, as copied in the data set Massive Atomic Diversity", "slab": {"atoms": 48, "thickness_A": 11.8, "surface_cell": {"a": 4.54, "b": 8.68, "gamma": 90.0}}}, "ground_state": {"method": "r²SCAN", "program": "dft", "energy_above_hull_meV_per_atom": 174, "magnetic_order": "antiferromagnetic"}, "notes_on_the_results": {"notes": ["The remaining notes are on the crystal's structure and ground state.", "In its magnetic order, a distortion shifts atoms by up to 0.03 Å, which is averaged out in the structure that is given."]}, "run_times": {"this_property": ["The learned potential PET-OMat, first guess at the structure, which DFT may not use (16 atoms): 9 s on 4 vCPUs (AMD EPYC).", "The learned potential PET-OMat, screening and relaxations of candidate slabs, 3 runs (at most 96 atoms): from 25 s (1 face) to 88 s (7 faces) on 16 vCPUs (AMD EPYC), summing to 2.5 min.", "r²SCAN relaxation in a fixed cell, unfinished (96 atoms, 20 k-points, spin-polarised, cell with vacuum): 15 h on 16 vCPUs (AMD EPYC).", "r²SCAN relaxation in a fixed cell, 4 runs (spin-polarised, cell with vacuum): from 7.4 min (32 atoms, 64 k-points, 7 steps) to 9.0 h (96 atoms, 20 k-points, 9 steps) on 16 vCPUs (AMD EPYC), summing to 13 h.", "r²SCAN single point, 2 runs (spin-polarised, cell with vacuum): 47 min (64 atoms, 84 k-points) and 79 min (96 atoms, 42 k-points) on 32 vCPUs (AMD EPYC).", "r²SCAN single point, 6 runs (spin-polarised): from 56 s (16 atoms, 1,152 k-points) to 45 min (48 atoms, 84 k-points, cell with vacuum) on 16 vCPUs (AMD EPYC), summing to 75 min.", "Together these used 537 vCPU-hours.", "These runs were for 5 cuts of its faces together."]}}